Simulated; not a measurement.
{"material": "amorphous NbScO₄ on GaN", "family": "amorphous insulators on GaN and silicon carbide", "design": {"channel": "GaN", "host": "Sc", "guest": "Nb", "share": 0.5, "nitrogen": 0}, "what": "one periodic stack of amorphous NbScO₄ and GaN(0001), with two interfaces", "formula": "Ga120Nb18Sc18H18N120O81", "method": "Quenched from the melt with the learned potential PET-MAD, and partly relaxed in r²SCAN with the channel's inner planes held. The barriers use this stack's line-up, HSE06 edges for the channel, and dielectric-dependent PBE0 edges for the vibrating glass. The channel is two mirrored halves, whose backs are capped with hydrogen and face each other across a gap.", "check_against_measurements": {"summary": "Barriers for holes were compared with 18 photoemission values from three groups, mostly of simple oxides on GaN. A change of insulator within one group's values was 0.63 eV off, against 1.03 eV for predicting no change, but among the metal oxides alone it was hardly better than predicting no change. Barriers for electrons failed the same check (1.6 eV off, no better than no change), and oxynitrides, the interface's own dipole and the other properties are unchecked.", "properties": {"barrier for holes": {"bar": "missed, with an error in a change of 0.63 eV, where 0.5 was allowed and predicting no change gives 1.03", "least_change_taken_as_resolved": "0.65 eV"}}, "failed": {"barrier for electrons": "an error in a change of 1.63 eV, against a bar of 0.50 and 1.60 for predicting no change"}}, "known_limit": "Against 12 measured cases on GaN and SiC, ten of this method's conduction edges were within about 0.8 eV, as often high as low. MgO's was about 3 eV too low, and that of an oxide of Al and Ti 1.5 eV too high. So a change in the barrier for electrons between insulators was no better than predicting none.", "caveats": ["By our own rule, a cell is partly crystallised if its cations' strongest Bragg peak is over half a perfect crystal's. Glassy ones have 0.15 to 0.4 of it, and some lie between.", "The hybrid's gaps of these glasses can miss those of real films by about 2 eV either way. Silica's is 9.9 eV against a measured 8.9 (Afanas'ev and Stesmans, 2000), and MgO's barriers on GaN are 2.3 eV for holes and 0.1 for electrons, against a measured 1.2 and 2.8 (Supardan and colleagues, 2019)."], "quench_ps": 13.8, "partly_crystallised": false, "strongest_bragg_peak_of_the_cations": 0.332, "barriers_ev": {"electrons": 0.707, "holes": 1.671}, "r2scan_gap_at_one_k_point_ev": 2.276, "largest_force_left_ev_angstrom": 0.033, "structure_from_learned_potential": {"lattice_angstrom": [[9.567, 5.524, 0.0], [-9.567, 5.524, 0.0], [0.0, 0.0, 47.08]], "sites_fractional": [["Ga", 0.9997, 0.4994, 0.5984], ["Ga", 0.1686, 0.833, 0.5968], ["Ga", 0.9977, 0.9982, 0.5957], ["Ga", 0.1687, 0.3343, 0.5949], ["Ga", 0.3349, 0.6663, 0.5945], ["Ga", 0.3323, 0.163, 0.5952], ["Ga", 0.4969, 0.497, 0.5955], ["Ga", 0.6664, 0.8333, 0.5986], ["Ga", 0.5051, 0.0032, 0.596], ["Ga", 0.6658, 0.3308, 0.5934], ["Ga", 0.8301, 0.6627, 0.5956], ["Ga", 0.8319, 0.1653, 0.5952], ["N", 0.1662, 0.666, 0.5831], ["N", 0.3349, 0.9983, 0.5827], ["N", 0.1658, 0.164, 0.5824], ["N", 0.334, 0.4999, 0.5812], ["N", 0.5024, 0.8357, 0.5828], ["N", 0.4975, 0.3298, 0.5816], ["N", 0.664, 0.6659, 0.5831], ["N", 0.8319, 0.9985, 0.5822], ["N", 0.6677, 0.1663, 0.581], ["N", 0.8342, 0.4987, 0.5822], ["N", 0.9999, 0.8305, 0.5829], ["N", 0.0006, 0.3333, 0.5832], ["Ga", 0.1661, 0.6664, 0.5413], ["Ga", 0.3336, 0.9995, 0.541], ["Ga", 0.1663, 0.166, 0.5408], ["Ga", 0.3337, 0.5, 0.5403], ["Ga", 0.5013, 0.8342, 0.5412], ["Ga", 0.4995, 0.3329, 0.5404], ["Ga", 0.6664, 0.6672, 0.5414], ["Ga", 0.8327, 0.9994, 0.5411], ["Ga", 0.6667, 0.1662, 0.5402], ["Ga", 0.8343, 0.5003, 0.5409], ["Ga", 0.0002, 0.833, 0.5412], ["Ga", 0.9999, 0.3337, 0.5413], ["N", 0.0, 0.5, 0.5272], ["N", 0.1667, 0.8333, 0.5272], ["N", 0.0, 0.0, 0.5272], ["N", 0.1667, 0.3333, 0.5272], ["N", 0.3333, 0.6667, 0.5272], ["N", 0.3333, 0.1667, 0.5272], ["N", 0.5, 0.5, 0.5272], ["N", 0.6667, 0.8333, 0.5272], ["N", 0.5, 0.0, 0.5272], ["N", 0.6667, 0.3333, 0.5272], ["N", 0.8333, 0.6667, 0.5272], ["N", 0.8333, 0.1667, 0.5272], ["Ga", 0.0, 0.5, 0.4856], ["Ga", 0.1667, 0.8333, 0.4856], ["Ga", 0.0, 0.0, 0.4856], ["Ga", 0.1667, 0.3333, 0.4856], ["Ga", 0.3333, 0.6667, 0.4856], ["Ga", 0.3333, 0.1667, 0.4856], ["Ga", 0.5, 0.5, 0.4856], ["Ga", 0.6667, 0.8333, 0.4856], ["Ga", 0.5, 0.0, 0.4856], ["Ga", 0.6667, 0.3333, 0.4856], ["Ga", 0.8333, 0.6667, 0.4856], ["Ga", 0.8333, 0.1667, 0.4856], ["N", 0.1667, 0.6667, 0.472], ["N", 0.3333, 1.0, 0.472], ["N", 0.1667, 0.1667, 0.472], ["N", 0.3333, 0.5, 0.472], ["N", 0.5, 0.8333, 0.472], ["N", 0.5, 0.3333, 0.472], ["N", 0.6667, 0.6667, 0.472], ["N", 0.8333, 1.0, 0.472], ["N", 0.6667, 0.1667, 0.472], ["N", 0.8333, 0.5, 0.472], ["N", 0.0, 0.8333, 0.472], ["N", 1.0, 0.3333, 0.472], ["Ga", 0.1667, 0.6667, 0.4305], ["Ga", 0.3333, 1.0, 0.4305], ["Ga", 0.1667, 0.1667, 0.4305], ["Ga", 0.3333, 0.5, 0.4305], ["Ga", 0.5, 0.8333, 0.4305], ["Ga", 0.5, 0.3333, 0.4305], ["Ga", 0.6667, 0.6667, 0.4305], ["Ga", 0.8333, 1.0, 0.4305], ["Ga", 0.6667, 0.1667, 0.4305], ["Ga", 0.8333, 0.5, 0.4305], ["Ga", 0.0, 0.8333, 0.4305], ["Ga", 1.0, 0.3333, 0.4305], ["N", 0.0, 0.5, 0.4169], ["N", 0.1667, 0.8333, 0.4169], ["N", 0.0, 0.0, 0.4169], ["N", 0.1667, 0.3333, 0.4169], ["N", 0.3333, 0.6667, 0.4169], ["N", 0.3333, 0.1667, 0.4169], ["N", 0.5, 0.5, 0.4169], ["N", 0.6667, 0.8333, 0.4169], ["N", 0.5, 0.0, 0.4169], ["N", 0.6667, 0.3333, 0.4169], ["N", 0.8333, 0.6667, 0.4169], ["N", 0.8333, 0.1667, 0.4169], ["Ga", 0.0, 0.5, 0.3753], ["Ga", 0.1667, 0.8333, 0.3753], ["Ga", 0.0, 0.0, 0.3753], ["Ga", 0.1667, 0.3333, 0.3753], ["Ga", 0.3333, 0.6667, 0.3753], ["Ga", 0.3333, 0.1667, 0.3753], ["Ga", 0.5, 0.5, 0.3753], ["Ga", 0.6667, 0.8333, 0.3753], ["Ga", 0.5, 0.0, 0.3753], ["Ga", 0.6667, 0.3333, 0.3753], ["Ga", 0.8333, 0.6667, 0.3753], ["Ga", 0.8333, 0.1667, 0.3753], ["N", 0.1667, 0.6667, 0.3617], ["N", 0.3333, 1.0, 0.3617], ["N", 0.1667, 0.1667, 0.3617], ["N", 0.3333, 0.5, 0.3617], ["N", 0.5, 0.8333, 0.3617], ["N", 0.5, 0.3333, 0.3617], ["N", 0.6667, 0.6667, 0.3617], ["N", 0.8333, 1.0, 0.3617], ["N", 0.6667, 0.1667, 0.3617], ["N", 0.8333, 0.5, 0.3617], ["N", 0.0, 0.8333, 0.3617], ["N", 1.0, 0.3333, 0.3617], ["H", 0.3333, 1.0, 0.34], ["H", 0.1667, 0.1667, 0.34], ["H", 0.3333, 0.5, 0.34], ["H", 0.5, 0.8333, 0.34], ["H", 0.6667, 0.6667, 0.34], ["H", 0.6667, 0.1667, 0.34], ["H", 0.8333, 0.5, 0.34], ["H", 0.0, 0.8333, 0.34], ["H", 1.0, 0.3333, 0.34], ["Ga", 0.0042, 0.5009, 0.001], ["Ga", 0.1631, 0.8333, 0.002], ["Ga", 0.9993, 0.995, 0.9988], ["Ga", 0.1564, 0.3268, 0.9962], ["Ga", 0.3319, 0.6691, 0.9997], ["Ga", 0.3332, 0.1698, 0.0032], ["Ga", 0.4975, 0.5036, 0.9974], ["Ga", 0.6703, 0.8333, 0.0016], ["Ga", 0.4927, 0.999, 0.001], ["Ga", 0.6662, 0.3298, 0.9987], ["Ga", 0.831, 0.6583, 0.9981], ["Ga", 0.8265, 0.1615, 0.9986], ["N", 0.1687, 0.6704, 0.0145], ["N", 0.3295, 0.9998, 0.0153], ["N", 0.162, 0.1663, 0.013], ["N", 0.325, 0.4955, 0.0114], ["N", 0.5016, 0.8356, 0.0139], ["N", 0.5026, 0.3395, 0.0126], ["N", 0.6667, 0.6628, 0.0133], ["N", 0.8363, 0.0011, 0.0132], ["N", 0.6621, 0.1626, 0.0138], ["N", 0.8342, 0.4955, 0.0133], ["N", 0.9936, 0.8278, 0.0137], ["N", 0.994, 0.3272, 0.0128], ["Ga", 0.1674, 0.6673, 0.0556], ["Ga", 0.3332, 0.9997, 0.0561], ["Ga", 0.165, 0.1669, 0.0547], ["Ga", 0.3318, 0.4986, 0.0538], ["Ga", 0.5003, 0.8338, 0.0552], ["Ga", 0.5017, 0.3356, 0.0546], ["Ga", 0.6669, 0.6654, 0.0547], ["Ga", 0.8343, 0.0008, 0.0548], ["Ga", 0.6666, 0.1665, 0.0549], ["Ga", 0.8335, 0.4996, 0.0547], ["Ga", 0.9984, 0.8325, 0.055], ["Ga", 0.9994, 0.3319, 0.0544], ["N", 0.0, 0.5, 0.0688], ["N", 0.1667, 0.8333, 0.0688], ["N", 0.0, 0.0, 0.0688], ["N", 0.1667, 0.3333, 0.0688], ["N", 0.3333, 0.6667, 0.0688], ["N", 0.3333, 0.1667, 0.0688], ["N", 0.5, 0.5, 0.0688], ["N", 0.6667, 0.8333, 0.0688], ["N", 0.5, 0.0, 0.0688], ["N", 0.6667, 0.3333, 0.0688], ["N", 0.8333, 0.6667, 0.0688], ["N", 0.8333, 0.1667, 0.0688], ["Ga", 0.0, 0.5, 0.1103], ["Ga", 0.1667, 0.8333, 0.1103], ["Ga", 0.0, 0.0, 0.1103], ["Ga", 0.1667, 0.3333, 0.1103], ["Ga", 0.3333, 0.6667, 0.1103], ["Ga", 0.3333, 0.1667, 0.1103], ["Ga", 0.5, 0.5, 0.1103], ["Ga", 0.6667, 0.8333, 0.1103], ["Ga", 0.5, 0.0, 0.1103], ["Ga", 0.6667, 0.3333, 0.1103], ["Ga", 0.8333, 0.6667, 0.1103], ["Ga", 0.8333, 0.1667, 0.1103], ["N", 0.1667, 0.6667, 0.1239], ["N", 0.3333, 1.0, 0.1239], ["N", 0.1667, 0.1667, 0.1239], ["N", 0.3333, 0.5, 0.1239], ["N", 0.5, 0.8333, 0.1239], ["N", 0.5, 0.3333, 0.1239], ["N", 0.6667, 0.6667, 0.1239], ["N", 0.8333, 1.0, 0.1239], ["N", 0.6667, 0.1667, 0.1239], ["N", 0.8333, 0.5, 0.1239], ["N", 0.0, 0.8333, 0.1239], ["N", 1.0, 0.3333, 0.1239], ["Ga", 0.1667, 0.6667, 0.1655], ["Ga", 0.3333, 1.0, 0.1655], ["Ga", 0.1667, 0.1667, 0.1655], ["Ga", 0.3333, 0.5, 0.1655], ["Ga", 0.5, 0.8333, 0.1655], ["Ga", 0.5, 0.3333, 0.1655], ["Ga", 0.6667, 0.6667, 0.1655], ["Ga", 0.8333, 1.0, 0.1655], ["Ga", 0.6667, 0.1667, 0.1655], ["Ga", 0.8333, 0.5, 0.1655], ["Ga", 0.0, 0.8333, 0.1655], ["Ga", 1.0, 0.3333, 0.1655], ["N", 0.0, 0.5, 0.1791], ["N", 0.1667, 0.8333, 0.1791], ["N", 0.0, 0.0, 0.1791], ["N", 0.1667, 0.3333, 0.1791], ["N", 0.3333, 0.6667, 0.1791], ["N", 0.3333, 0.1667, 0.1791], ["N", 0.5, 0.5, 0.1791], ["N", 0.6667, 0.8333, 0.1791], ["N", 0.5, 0.0, 0.1791], ["N", 0.6667, 0.3333, 0.1791], ["N", 0.8333, 0.6667, 0.1791], ["N", 0.8333, 0.1667, 0.1791], ["Ga", 0.0, 0.5, 0.2207], ["Ga", 0.1667, 0.8333, 0.2207], ["Ga", 0.0, 0.0, 0.2207], ["Ga", 0.1667, 0.3333, 0.2207], ["Ga", 0.3333, 0.6667, 0.2207], ["Ga", 0.3333, 0.1667, 0.2207], ["Ga", 0.5, 0.5, 0.2207], ["Ga", 0.6667, 0.8333, 0.2207], ["Ga", 0.5, 0.0, 0.2207], ["Ga", 0.6667, 0.3333, 0.2207], ["Ga", 0.8333, 0.6667, 0.2207], ["Ga", 0.8333, 0.1667, 0.2207], ["N", 0.1667, 0.6667, 0.2343], ["N", 0.3333, 1.0, 0.2343], ["N", 0.1667, 0.1667, 0.2343], ["N", 0.3333, 0.5, 0.2343], ["N", 0.5, 0.8333, 0.2343], ["N", 0.5, 0.3333, 0.2343], ["N", 0.6667, 0.6667, 0.2343], ["N", 0.8333, 1.0, 0.2343], ["N", 0.6667, 0.1667, 0.2343], ["N", 0.8333, 0.5, 0.2343], ["N", 0.0, 0.8333, 0.2343], ["N", 1.0, 0.3333, 0.2343], ["H", 0.3333, 1.0, 0.2559], ["H", 0.1667, 0.1667, 0.2559], ["H", 0.3333, 0.5, 0.2559], ["H", 0.5, 0.8333, 0.2559], ["H", 0.6667, 0.6667, 0.2559], ["H", 0.6667, 0.1667, 0.2559], ["H", 0.8333, 0.5, 0.2559], ["H", 0.0, 0.8333, 0.2559], ["H", 1.0, 0.3333, 0.2559], ["Sc", 0.7216, 0.8558, 0.7584], ["O", 0.2784, 0.1508, 0.7419], ["O", 0.8051, 0.6341, 0.9041], ["O", 0.3582, 0.663, 0.6329], ["Nb", 0.6528, 0.7692, 0.8251], ["Sc", 0.6651, 0.4831, 0.6571], ["O", 0.316, 0.4393, 0.8019], ["O", 0.4086, 0.0431, 0.9079], ["Sc", 0.5316, 0.5134, 0.7146], ["O", 0.5637, 0.4181, 0.8555], ["O", 0.4989, 0.6096, 0.8459], ["O", 0.2377, 0.1313, 0.9146], ["O", 0.8043, 0.1502, 0.6344], ["O", 0.5658, 0.3286, 0.731], ["Nb", 0.638, 0.5733, 0.8844], ["O", 0.9456, 0.4523, 0.9163], ["O", 0.5307, 0.1309, 0.6863], ["O", 0.175, 0.8549, 0.6365], ["O", 0.9791, 0.9801, 0.6347], ["Nb", 0.636, 0.0948, 0.9363], ["O", 0.0042, 0.9753, 0.9596], ["O", 0.083, 0.518, 0.9653], ["O", 0.4866, 0.6351, 0.6904], ["O", 0.7594, 0.716, 0.8551], ["O", 0.7513, 0.9518, 0.7222], ["O", 0.0835, 0.094, 0.8499], ["O", 0.9341, 0.8934, 0.6871], ["Nb", 0.3667, 0.6764, 0.6716], ["O", 0.1929, 0.5308, 0.6851], ["Nb", 0.4185, 0.1332, 0.7255], ["Sc", 0.9567, 0.7972, 0.9348], ["O", 0.8446, 0.0531, 0.7772], ["O", 0.7719, 0.3796, 0.681], ["O", 0.8436, 0.6334, 0.9595], ["Sc", 0.3471, 0.615, 0.8749], ["O", 0.6882, 0.6662, 0.7421], ["O", 0.0023, 0.5027, 0.6367], ["Nb", 0.292, 0.0168, 0.9419], ["O", 0.0848, 0.0257, 0.7981], ["O", 0.6905, 0.2285, 0.9093], ["O", 0.9409, 0.9357, 0.9056], ["O", 0.681, 0.8227, 0.9626], ["O", 0.9637, 0.3685, 0.7134], ["Sc", 0.3469, 0.9836, 0.6618], ["Nb", 0.5208, 0.7166, 0.9419], ["Nb", 0.3218, 0.3019, 0.6558], ["O", 0.117, 0.8752, 0.8522], ["O", 0.372, 0.8369, 0.6819], ["Nb", 0.1223, 0.2912, 0.8621], ["O", 0.4764, 0.3724, 0.6825], ["O", 0.2082, 0.3409, 0.6332], ["O", 0.8164, 0.9542, 0.8385], ["O", 0.6745, 0.3088, 0.9606], ["O", 0.665, 0.3218, 0.633], ["O", 0.0455, 0.2602, 0.8992], ["Nb", 0.9476, 0.0726, 0.81], ["O", 0.2634, 0.0312, 0.6956], ["Sc", 0.1076, 0.0541, 0.7165], ["Sc", 0.1554, 0.375, 0.7142], ["Sc", 0.827, 0.9863, 0.6581], ["O", 0.9668, 0.876, 0.74], ["Sc", 0.7556, 0.4332, 0.9281], ["O", 0.028, 0.1809, 0.731], ["O", 0.1651, 0.8554, 0.9626], ["O", 0.1949, 0.2509, 0.6879], ["O", 0.8578, 0.5729, 0.7438], ["O", 0.5572, 0.8557, 0.8134], ["O", 0.3571, 0.2308, 0.8146], ["O", 0.5199, 0.0395, 0.6355], ["O", 0.824, 0.6513, 0.6352], ["Sc", 0.9953, 0.5051, 0.6765], ["Nb", 0.8792, 0.7218, 0.7161], ["O", 0.1114, 0.2925, 0.9562], ["Sc", 0.4184, 0.8755, 0.7815], ["Nb", 0.8402, 0.1444, 0.725], ["Sc", 0.742, 0.6039, 0.7775], ["O", 0.1443, 0.8488, 0.9106], ["O", 0.4942, 0.5502, 0.9594], ["Nb", 0.6776, 0.1891, 0.6589], ["O", 0.7871, 0.1313, 0.6851], ["O", 0.38, 0.7203, 0.962], ["Nb", 0.4758, 0.4248, 0.8202], ["O", 0.5144, 0.7763, 0.7604], ["O", 0.3054, 0.9485, 0.8037], ["O", 0.6763, 0.8484, 0.6374], ["O", 0.3263, 0.1653, 0.9643], ["O", 0.4632, 0.0208, 0.9613], ["O", 0.2562, 0.5551, 0.9135], ["O", 0.3068, 0.3376, 0.8689], ["Sc", 0.9445, 0.8982, 0.8661], ["O", 0.3255, 0.1548, 0.6364], ["O", 0.5693, 0.4063, 0.9083], ["Sc", 0.7698, 0.3799, 0.7256], ["Sc", 0.4086, 0.2425, 0.8881], ["O", 0.5572, 0.6119, 0.7942], ["Nb", 0.2315, 0.0382, 0.8228], ["Sc", 0.0588, 0.1199, 0.9288], ["O", 0.9937, 0.6856, 0.6901], ["Sc", 0.9898, 0.8144, 0.6537], ["O", 0.3349, 0.4822, 0.7392], ["O", 0.2735, 0.6675, 0.7818], ["O", 0.3311, 0.7881, 0.8705], ["O", 0.791, 0.1327, 0.9595], ["O", 0.4917, 0.4605, 0.6341], ["O", 0.174, 0.4754, 0.8561], ["Nb", 0.2675, 0.9063, 0.8797], ["O", 0.7171, 0.6027, 0.6926], ["O", 0.5346, 0.6521, 0.9011], ["O", 0.0099, 0.2484, 0.8242], ["O", 0.5811, 0.9165, 0.9223], ["Nb", 0.0881, 0.4363, 0.9315], ["O", 0.3543, 0.0862, 0.8582], ["O", 0.7953, 0.7942, 0.7959], ["Nb", 0.3756, 0.5824, 0.7744], ["O", 0.4325, 0.0072, 0.7485], ["O", 0.7365, 0.2053, 0.7444], ["O", 0.6203, 0.4307, 0.7985]]}, "structure_after_r2scan": {"lattice_angstrom": [[9.567, 5.524, 0.0], [-9.567, 5.524, 0.0], [0.0, 0.0, 47.08]], "sites_fractional": [["Ga", 0.0007, 0.501, 0.5981], ["Ga", 0.1691, 0.8346, 0.5972], ["Ga", 0.9985, 0.0001, 0.5957], ["Ga", 0.1697, 0.336, 0.5949], ["Ga", 0.3359, 0.6682, 0.5946], ["Ga", 0.333, 0.165, 0.5953], ["Ga", 0.4978, 0.4986, 0.5956], ["Ga", 0.6668, 0.835, 0.5986], ["Ga", 0.506, 0.0052, 0.5962], ["Ga", 0.6667, 0.3328, 0.5935], ["Ga", 0.8309, 0.6642, 0.5958], ["Ga", 0.833, 0.1672, 0.5954], ["N", 0.1674, 0.668, 0.5832], ["N", 0.3357, 0.0001, 0.5829], ["N", 0.1668, 0.1658, 0.5824], ["N", 0.3352, 0.5019, 0.5813], ["N", 0.5033, 0.8378, 0.5829], ["N", 0.4984, 0.3316, 0.5817], ["N", 0.665, 0.6675, 0.5832], ["N", 0.8326, 0.0003, 0.5824], ["N", 0.6687, 0.1682, 0.5811], ["N", 0.8348, 0.5003, 0.5821], ["N", 0.0006, 0.8323, 0.5831], ["N", 0.0015, 0.3346, 0.5832], ["Ga", 0.1663, 0.6668, 0.5414], ["Ga", 0.3337, 0.9997, 0.5411], ["Ga", 0.1664, 0.1663, 0.5408], ["Ga", 0.3339, 0.5003, 0.5404], ["Ga", 0.5014, 0.8345, 0.5413], ["Ga", 0.4996, 0.3332, 0.5405], ["Ga", 0.6664, 0.6674, 0.5414], ["Ga", 0.8328, 0.9996, 0.5411], ["Ga", 0.6669, 0.1664, 0.5402], ["Ga", 0.8343, 0.5006, 0.5409], ["Ga", 0.0002, 0.8331, 0.5413], ["Ga", 0.0, 0.3338, 0.5413], ["N", 0.0, 0.5, 0.5272], ["N", 0.1667, 0.8333, 0.5272], ["N", 0.0, 0.0, 0.5272], ["N", 0.1667, 0.3333, 0.5272], ["N", 0.3333, 0.6667, 0.5272], ["N", 0.3333, 0.1667, 0.5272], ["N", 0.5, 0.5, 0.5272], ["N", 0.6667, 0.8333, 0.5272], ["N", 0.5, 0.0, 0.5272], ["N", 0.6667, 0.3333, 0.5272], ["N", 0.8333, 0.6667, 0.5272], ["N", 0.8333, 0.1667, 0.5272], ["Ga", 0.0, 0.5, 0.4856], ["Ga", 0.1667, 0.8333, 0.4856], ["Ga", 0.0, 0.0, 0.4856], ["Ga", 0.1667, 0.3333, 0.4856], ["Ga", 0.3333, 0.6667, 0.4856], ["Ga", 0.3333, 0.1667, 0.4856], ["Ga", 0.5, 0.5, 0.4856], ["Ga", 0.6667, 0.8333, 0.4856], ["Ga", 0.5, 0.0, 0.4856], ["Ga", 0.6667, 0.3333, 0.4856], ["Ga", 0.8333, 0.6667, 0.4856], ["Ga", 0.8333, 0.1667, 0.4856], ["N", 0.1667, 0.6667, 0.472], ["N", 0.3333, 1.0, 0.472], ["N", 0.1667, 0.1667, 0.472], ["N", 0.3333, 0.5, 0.472], ["N", 0.5, 0.8333, 0.472], ["N", 0.5, 0.3333, 0.472], ["N", 0.6667, 0.6667, 0.472], ["N", 0.8333, 1.0, 0.472], ["N", 0.6667, 0.1667, 0.472], ["N", 0.8333, 0.5, 0.472], ["N", 0.0, 0.8333, 0.472], ["N", 1.0, 0.3333, 0.472], ["Ga", 0.1667, 0.6667, 0.4305], ["Ga", 0.3333, 1.0, 0.4305], ["Ga", 0.1667, 0.1667, 0.4305], ["Ga", 0.3333, 0.5, 0.4305], ["Ga", 0.5, 0.8333, 0.4305], ["Ga", 0.5, 0.3333, 0.4305], ["Ga", 0.6667, 0.6667, 0.4305], ["Ga", 0.8333, 1.0, 0.4305], ["Ga", 0.6667, 0.1667, 0.4305], ["Ga", 0.8333, 0.5, 0.4305], ["Ga", 0.0, 0.8333, 0.4305], ["Ga", 1.0, 0.3333, 0.4305], ["N", 0.0, 0.5, 0.4169], ["N", 0.1667, 0.8333, 0.4169], ["N", 0.0, 0.0, 0.4169], ["N", 0.1667, 0.3333, 0.4169], ["N", 0.3333, 0.6667, 0.4169], ["N", 0.3333, 0.1667, 0.4169], ["N", 0.5, 0.5, 0.4169], ["N", 0.6667, 0.8333, 0.4169], ["N", 0.5, 0.0, 0.4169], ["N", 0.6667, 0.3333, 0.4169], ["N", 0.8333, 0.6667, 0.4169], ["N", 0.8333, 0.1667, 0.4169], ["Ga", 0.0, 0.5, 0.3753], ["Ga", 0.1667, 0.8333, 0.3753], ["Ga", 0.0, 0.0, 0.3753], ["Ga", 0.1667, 0.3333, 0.3753], ["Ga", 0.3333, 0.6667, 0.3753], ["Ga", 0.3333, 0.1667, 0.3753], ["Ga", 0.5, 0.5, 0.3753], ["Ga", 0.6667, 0.8333, 0.3753], ["Ga", 0.5, 0.0, 0.3753], ["Ga", 0.6667, 0.3333, 0.3753], ["Ga", 0.8333, 0.6667, 0.3753], ["Ga", 0.8333, 0.1667, 0.3753], ["N", 0.1667, 0.6667, 0.3617], ["N", 0.3333, 1.0, 0.3617], ["N", 0.1667, 0.1667, 0.3617], ["N", 0.3333, 0.5, 0.3617], ["N", 0.5, 0.8333, 0.3617], ["N", 0.5, 0.3333, 0.3617], ["N", 0.6667, 0.6667, 0.3617], ["N", 0.8333, 1.0, 0.3617], ["N", 0.6667, 0.1667, 0.3617], ["N", 0.8333, 0.5, 0.3617], ["N", 0.0, 0.8333, 0.3617], ["N", 1.0, 0.3333, 0.3617], ["H", 0.3333, 1.0, 0.34], ["H", 0.1667, 0.1667, 0.34], ["H", 0.3333, 0.5, 0.34], ["H", 0.5, 0.8333, 0.34], ["H", 0.6667, 0.6667, 0.34], ["H", 0.6667, 0.1667, 0.34], ["H", 0.8333, 0.5, 0.34], ["H", 0.0, 0.8333, 0.34], ["H", 1.0, 0.3333, 0.34], ["Ga", 0.0051, 0.5011, 0.0012], ["Ga", 0.1643, 0.8345, 0.0019], ["Ga", 0.0001, 0.996, 0.999], ["Ga", 0.1573, 0.3277, 0.9967], ["Ga", 0.3326, 0.6697, 0.0002], ["Ga", 0.3339, 0.1701, 0.0033], ["Ga", 0.4976, 0.5036, 0.9977], ["Ga", 0.6698, 0.8326, 0.0014], ["Ga", 0.4945, 0.9999, 0.0015], ["Ga", 0.668, 0.3311, 0.9987], ["Ga", 0.8324, 0.6599, 0.9985], ["Ga", 0.8257, 0.1605, 0.999], ["N", 0.1691, 0.6712, 0.0146], ["N", 0.3306, 0.0006, 0.0153], ["N", 0.1631, 0.167, 0.0131], ["N", 0.3257, 0.4962, 0.0117], ["N", 0.5027, 0.8363, 0.0141], ["N", 0.5036, 0.3397, 0.0126], ["N", 0.667, 0.6629, 0.0133], ["N", 0.8362, 0.0002, 0.0132], ["N", 0.6631, 0.1639, 0.014], ["N", 0.8355, 0.4965, 0.0133], ["N", 0.9954, 0.8295, 0.0138], ["N", 0.9939, 0.3269, 0.0128], ["Ga", 0.1673, 0.6675, 0.0556], ["Ga", 0.3331, 0.9997, 0.0561], ["Ga", 0.1651, 0.167, 0.0548], ["Ga", 0.3319, 0.4987, 0.054], ["Ga", 0.5006, 0.834, 0.0553], ["Ga", 0.5019, 0.3357, 0.0546], ["Ga", 0.6669, 0.6655, 0.0547], ["Ga", 0.8342, 0.0005, 0.0548], ["Ga", 0.6667, 0.1667, 0.055], ["Ga", 0.8336, 0.4997, 0.0547], ["Ga", 0.9986, 0.8326, 0.055], ["Ga", 0.9993, 0.3318, 0.0545], ["N", 0.0, 0.5, 0.0688], ["N", 0.1667, 0.8333, 0.0688], ["N", 0.0, 0.0, 0.0688], ["N", 0.1667, 0.3333, 0.0688], ["N", 0.3333, 0.6667, 0.0688], ["N", 0.3333, 0.1667, 0.0688], ["N", 0.5, 0.5, 0.0688], ["N", 0.6667, 0.8333, 0.0688], ["N", 0.5, 0.0, 0.0688], ["N", 0.6667, 0.3333, 0.0688], ["N", 0.8333, 0.6667, 0.0688], ["N", 0.8333, 0.1667, 0.0688], ["Ga", 0.0, 0.5, 0.1103], ["Ga", 0.1667, 0.8333, 0.1103], ["Ga", 0.0, 0.0, 0.1103], ["Ga", 0.1667, 0.3333, 0.1103], ["Ga", 0.3333, 0.6667, 0.1103], ["Ga", 0.3333, 0.1667, 0.1103], ["Ga", 0.5, 0.5, 0.1103], ["Ga", 0.6667, 0.8333, 0.1103], ["Ga", 0.5, 0.0, 0.1103], ["Ga", 0.6667, 0.3333, 0.1103], ["Ga", 0.8333, 0.6667, 0.1103], ["Ga", 0.8333, 0.1667, 0.1103], ["N", 0.1667, 0.6667, 0.1239], ["N", 0.3333, 1.0, 0.1239], ["N", 0.1667, 0.1667, 0.1239], ["N", 0.3333, 0.5, 0.1239], ["N", 0.5, 0.8333, 0.1239], ["N", 0.5, 0.3333, 0.1239], ["N", 0.6667, 0.6667, 0.1239], ["N", 0.8333, 1.0, 0.1239], ["N", 0.6667, 0.1667, 0.1239], ["N", 0.8333, 0.5, 0.1239], ["N", 0.0, 0.8333, 0.1239], ["N", 1.0, 0.3333, 0.1239], ["Ga", 0.1667, 0.6667, 0.1655], ["Ga", 0.3333, 1.0, 0.1655], ["Ga", 0.1667, 0.1667, 0.1655], ["Ga", 0.3333, 0.5, 0.1655], ["Ga", 0.5, 0.8333, 0.1655], ["Ga", 0.5, 0.3333, 0.1655], ["Ga", 0.6667, 0.6667, 0.1655], ["Ga", 0.8333, 1.0, 0.1655], ["Ga", 0.6667, 0.1667, 0.1655], ["Ga", 0.8333, 0.5, 0.1655], ["Ga", 0.0, 0.8333, 0.1655], ["Ga", 1.0, 0.3333, 0.1655], ["N", 0.0, 0.5, 0.1791], ["N", 0.1667, 0.8333, 0.1791], ["N", 0.0, 0.0, 0.1791], ["N", 0.1667, 0.3333, 0.1791], ["N", 0.3333, 0.6667, 0.1791], ["N", 0.3333, 0.1667, 0.1791], ["N", 0.5, 0.5, 0.1791], ["N", 0.6667, 0.8333, 0.1791], ["N", 0.5, 0.0, 0.1791], ["N", 0.6667, 0.3333, 0.1791], ["N", 0.8333, 0.6667, 0.1791], ["N", 0.8333, 0.1667, 0.1791], ["Ga", 0.0, 0.5, 0.2207], ["Ga", 0.1667, 0.8333, 0.2207], ["Ga", 0.0, 0.0, 0.2207], ["Ga", 0.1667, 0.3333, 0.2207], ["Ga", 0.3333, 0.6667, 0.2207], ["Ga", 0.3333, 0.1667, 0.2207], ["Ga", 0.5, 0.5, 0.2207], ["Ga", 0.6667, 0.8333, 0.2207], ["Ga", 0.5, 0.0, 0.2207], ["Ga", 0.6667, 0.3333, 0.2207], ["Ga", 0.8333, 0.6667, 0.2207], ["Ga", 0.8333, 0.1667, 0.2207], ["N", 0.1667, 0.6667, 0.2343], ["N", 0.3333, 1.0, 0.2343], ["N", 0.1667, 0.1667, 0.2343], ["N", 0.3333, 0.5, 0.2343], ["N", 0.5, 0.8333, 0.2343], ["N", 0.5, 0.3333, 0.2343], ["N", 0.6667, 0.6667, 0.2343], ["N", 0.8333, 1.0, 0.2343], ["N", 0.6667, 0.1667, 0.2343], ["N", 0.8333, 0.5, 0.2343], ["N", 0.0, 0.8333, 0.2343], ["N", 1.0, 0.3333, 0.2343], ["H", 0.3333, 1.0, 0.2559], ["H", 0.1667, 0.1667, 0.2559], ["H", 0.3333, 0.5, 0.2559], ["H", 0.5, 0.8333, 0.2559], ["H", 0.6667, 0.6667, 0.2559], ["H", 0.6667, 0.1667, 0.2559], ["H", 0.8333, 0.5, 0.2559], ["H", 0.0, 0.8333, 0.2559], ["H", 1.0, 0.3333, 0.2559], ["Sc", 0.7027, 0.8603, 0.7619], ["O", 0.2883, 0.1739, 0.7403], ["O", 0.8193, 0.6349, 0.9042], ["O", 0.3583, 0.67, 0.633], ["Nb", 0.6577, 0.7827, 0.8246], ["Sc", 0.6673, 0.4882, 0.6575], ["O", 0.3181, 0.4507, 0.8019], ["O", 0.4179, 0.0376, 0.9088], ["Sc", 0.5395, 0.5245, 0.7145], ["O", 0.5627, 0.4344, 0.8552], ["O", 0.4981, 0.6288, 0.8431], ["O", 0.246, 0.1336, 0.9143], ["O", 0.8092, 0.1572, 0.6348], ["O", 0.5757, 0.344, 0.7311], ["Nb", 0.6545, 0.5819, 0.8851], ["O", 0.9581, 0.456, 0.9164], ["O", 0.5348, 0.1412, 0.686], ["O", 0.1747, 0.8591, 0.6368], ["O", 0.9809, 0.9856, 0.6347], ["Nb", 0.6358, 0.0858, 0.9357], ["O", 0.0086, 0.9787, 0.9598], ["O", 0.0878, 0.5183, 0.9659], ["O", 0.4894, 0.6412, 0.6904], ["O", 0.7623, 0.7253, 0.8555], ["O", 0.7469, 0.9585, 0.7256], ["O", 0.0925, 0.1083, 0.8521], ["O", 0.9271, 0.8987, 0.6874], ["Nb", 0.371, 0.6854, 0.6716], ["O", 0.196, 0.5418, 0.685], ["Nb", 0.4264, 0.1515, 0.7241], ["Sc", 0.965, 0.8001, 0.9355], ["O", 0.8501, 0.0649, 0.7781], ["O", 0.7758, 0.3861, 0.6805], ["O", 0.8513, 0.6409, 0.9601], ["Sc", 0.3488, 0.611, 0.8751], ["O", 0.7031, 0.6909, 0.7418], ["O", 0.0019, 0.506, 0.6363], ["Nb", 0.3003, 0.0187, 0.9418], ["O", 0.0904, 0.0359, 0.7998], ["O", 0.7013, 0.2246, 0.9095], ["O", 0.9479, 0.9384, 0.9059], ["O", 0.675, 0.8162, 0.9625], ["O", 0.9656, 0.3794, 0.7133], ["Sc", 0.3495, 0.9907, 0.6614], ["Nb", 0.5146, 0.7096, 0.9419], ["Nb", 0.324, 0.3072, 0.6556], ["O", 0.1258, 0.8862, 0.852], ["O", 0.3764, 0.846, 0.6819], ["Nb", 0.1205, 0.3003, 0.8632], ["O", 0.4757, 0.3771, 0.6833], ["O", 0.2089, 0.3443, 0.6331], ["O", 0.8216, 0.9652, 0.8392], ["O", 0.6824, 0.3137, 0.9607], ["O", 0.6667, 0.3275, 0.633], ["O", 0.0488, 0.2651, 0.9007], ["Nb", 0.9517, 0.083, 0.8104], ["O", 0.2693, 0.0458, 0.6946], ["Sc", 0.1169, 0.0693, 0.7158], ["Sc", 0.1552, 0.3837, 0.7137], ["Sc", 0.8288, 0.9924, 0.6579], ["O", 0.0014, 0.8881, 0.7388], ["Sc", 0.7615, 0.4249, 0.9271], ["O", 0.0286, 0.1884, 0.7306], ["O", 0.1698, 0.8582, 0.9625], ["O", 0.1959, 0.2606, 0.6874], ["O", 0.8635, 0.5859, 0.7444], ["O", 0.581, 0.879, 0.8075], ["O", 0.3602, 0.2463, 0.8172], ["O", 0.5233, 0.0453, 0.6355], ["O", 0.8255, 0.6562, 0.6354], ["Sc", 0.9984, 0.5141, 0.676], ["Nb", 0.8878, 0.7377, 0.7163], ["O", 0.1158, 0.2944, 0.9566], ["Sc", 0.4159, 0.8873, 0.7794], ["Nb", 0.8402, 0.1501, 0.7257], ["Sc", 0.7517, 0.6186, 0.7767], ["O", 0.1523, 0.8523, 0.9102], ["O", 0.4897, 0.5445, 0.9594], ["Nb", 0.6815, 0.1962, 0.6589], ["O", 0.7861, 0.133, 0.6858], ["O", 0.3799, 0.7207, 0.9626], ["Nb", 0.4782, 0.4406, 0.8193], ["O", 0.4976, 0.7818, 0.7573], ["O", 0.3167, 0.9658, 0.8045], ["O", 0.6772, 0.8536, 0.6373], ["O", 0.3306, 0.1652, 0.9644], ["O", 0.4682, 0.0214, 0.9618], ["O", 0.2741, 0.5631, 0.9153], ["O", 0.3098, 0.3642, 0.8713], ["Sc", 0.9528, 0.9073, 0.8662], ["O", 0.3283, 0.1599, 0.6363], ["O", 0.5795, 0.4058, 0.9073], ["Sc", 0.7796, 0.3941, 0.7255], ["Sc", 0.4072, 0.2585, 0.8872], ["O", 0.5587, 0.632, 0.7915], ["Nb", 0.238, 0.0494, 0.824], ["Sc", 0.0653, 0.122, 0.9289], ["O", 0.9949, 0.6938, 0.6897], ["Sc", 0.9894, 0.8201, 0.6538], ["O", 0.3295, 0.4906, 0.7395], ["O", 0.2702, 0.6791, 0.7836], ["O", 0.3365, 0.7903, 0.8705], ["O", 0.7844, 0.1229, 0.9603], ["O", 0.4932, 0.4649, 0.6344], ["O", 0.1655, 0.4829, 0.8579], ["Nb", 0.2775, 0.9119, 0.8799], ["O", 0.7203, 0.6039, 0.6932], ["O", 0.5435, 0.6505, 0.901], ["O", 0.0139, 0.258, 0.825], ["O", 0.5818, 0.9096, 0.9214], ["Nb", 0.1, 0.4418, 0.9321], ["O", 0.361, 0.0963, 0.8596], ["O", 0.8013, 0.8035, 0.7965], ["Nb", 0.3695, 0.593, 0.7741], ["O", 0.4337, 0.0225, 0.7474], ["O", 0.7431, 0.219, 0.7451], ["O", 0.6236, 0.4487, 0.7982]]}, "definitions": "The barrier for holes is the channel's valence edge less the insulator's, and that for electrons is the insulator's conduction edge less the channel's. By our own rule, the glass's valence edge passes over one filled level for every 20 anions, which in oxides usually puts it 0.2 to 0.7 eV under the highest, and with nitrogen can put it further. Its conduction edge passes over up to as many empty levels that are spread over fewer than ten atoms.", "run_times": ["r²SCAN and HSE06 on the channel's crystal (4 atoms): 11 s on 16 vCPUs (Intel Xeon).", "melt, quench and vibrations of the glass with PET-MAD, 6 runs (102 atoms): 2,188 to 2,890 s each on 4 vCPUs (AMD EPYC).", "r²SCAN relaxation of the glass in the DFT code, 6 runs (102 atoms): 242 to 482 s each on 16 vCPUs (AMD EPYC).", "levels of the glass in the DFT code, once with HSE06 and twice with dielectric-dependent PBE0, 6 runs (102 atoms): 262 to 445 s each on 16 vCPUs (AMD EPYC, Intel Xeon).", "melt and quench of the insulator on the channel with PET-MAD, 10 runs (285 atoms): 1,416 to 2,450 s each on 16 vCPUs (AMD EPYC).", "r²SCAN relaxation of the stack in the DFT code, 10 runs (375 atoms): 530 to 1,144 s each on 16 vCPUs (AMD EPYC, Intel Xeon)."]}